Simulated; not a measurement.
{"formula": "Y2O2S", "space_group": "P-3m1", "property": "point defect", "of": {"defect": "interstitial Y"}, "method": {"name": "r²SCAN supercell at one k-point, searched from several starting structures in PBEsol, relaxed in VASP, given its energies by single points in our DFT code, corrected for its size, and set against HSE06's band edges", "program": "VASP 6.6.1 for the supercells' structures, with our DFT code for their energies, our DFT code for the band edges and the permittivity, and pydefect 0.10.1 for the correction", "known_error": "This sort of defect wasn't checked systematically, but donors' levels deeper than 0.1 eV were 0.4 eV from measured ones on average, and anion vacancies' 0.6 eV; formation energies were 0.5 eV off for Schottky and Frenkel pairs, nearly all in halides, and a like calculation of neutral oxygen vacancies was 0.8 eV off. All those tests but the oxygen vacancies' had VASP's energies for the supercells, and not our DFT code's. The cells weren't relaxed again in our DFT code, which would usually change the energies only slightly. A capture's relaxation and emission peak are more sensitive to that."}, "notes": ["Charges from +3 to −3 were calculated, in a supercell of 60 atoms whose images lie 10.1 Å apart. There, at one mean-value k-point, away from Γ, VASP relaxed 19 defect structures with PBEsol, and then, with r²SCAN, the best at each charge that the defect held. A relaxation stops, often at its first step in the second functional, once it is predicted to gain under 4 meV more in the first or 8 meV in the second, and that gain is counted. One that runs out of steps may have up to 50 meV left. The size correction (after Kumagai and Oba) uses a static permittivity of 13.1 to 13.6 by axis.", "The remaining notes are on the crystal's structure and ground state.", "The gap in r²SCAN is typically 20 to 30% too narrow, by our tests."], "caution": "Some of these results are doubtful; see the notes after them.", "values": {"host_band_gap_eV": 4.14, "stable_charges": [3, 2, 1, 0, -1, -2], "transition_levels": [{"charges": "+3/+2", "above_valence_band_eV": 2.42, "below_conduction_band_eV": 1.72}, {"charges": "+2/+1", "above_valence_band_eV": 2.69, "below_conduction_band_eV": 1.45}, {"charges": "+1/0", "above_valence_band_eV": 3.69, "below_conduction_band_eV": 0.45}, {"charges": "0/-1", "above_valence_band_eV": 3.97, "below_conduction_band_eV": 0.17}, {"charges": "-1/-2", "above_valence_band_eV": 4.13, "below_conduction_band_eV": 0.01}], "formation_energy_with_fermi_level_at_valence_band_top_eV": {"+3": -3.08, "+2": -0.66, "+1": 2.04, "0": 5.72, "-1": 9.7, "-2": 13.83}, "formation_energy_with_fermi_level_in_mid_gap_eV": 3.13, "growth_for_these_energies": {"favours_the_defect": "most", "chemical_potentials_from_elements_at_0_K_eV": {"Y": 0.0}, "in_equilibrium_with": ["elemental Y"]}, "opposite_growth": {"chemical_potentials_from_elements_at_0_K_eV": {"Y": -6.54}, "in_equilibrium_with": ["elemental S", "solid Y₂O₂(SO₄) (structure by analogy)"], "adds_to_formation_energy_eV": 6.54}, "unpaired_electrons": {"+3": 0, "+2": 1, "+1": 2, "0": 1, "-1": 0, "-2": 1}, "capture_of_a_carrier": {"charge_before": 2, "captures": "hole", "zero_phonon_line_eV": 2.42, "relaxation_energy_eV": 0.54, "mean_phonon_energy_meV": 58, "huang_rhys_factor": null, "classical_barrier_to_nonradiative_capture_eV": null, "emission_peak_if_radiative_eV": 1.88, "emission_width_at_300_K_eV": 0.46}}, "structure": {"cell": {"a": 3.792, "c": 6.6}, "sites": [["Y", "2d", "1/3", "2/3", 0.2831], ["O", "2d", "1/3", "2/3", 0.6292], ["S", "1a", 0, 0, 0]], "relaxed_in": "r²SCAN", "starting_structure": "a calculated one from the Materials Project"}, "ground_state": {"method": "r²SCAN", "program": "our DFT code", "energy_above_hull_meV_per_atom": 0, "magnetic_order": "none"}, "notes_on_the_results": {"notes": ["Aligned by the mean electrostatic potential, HSE06's valence-band top lies 0.45 eV below r²SCAN's, and its conduction-band bottom 0.27 eV above r²SCAN's, whose gap is 3.42 eV with the supercell's settings. Unless it is said below, a deep level stays put while those edges move, so its depth changes by that edge's shift.", "The formation energies and levels are from single points in our DFT code with r²SCAN, at the same k-point, on the structures that VASP relaxed: the perfect cell's and the defect's at charges of +3, +2, +1, 0, −1, −2 and −3. The elements' energies are our DFT code's too, as the chemical potentials are. The structures, the spins, the orbitals that decide which states count and the relaxation that follows a capture are VASP's. So are r²SCAN's own gap and band edges above.", "At a charge of +3, it has 6 O at 2.27 Å. At a charge of +2, with one unpaired electron and 45% of the atoms' spin on one Y, it has 6 O at 2.31 Å. At a charge of +1, with two unpaired electrons and 44% of the atoms' spin on one Y, it has 6 O at 2.35 Å, 6 Y at 2.86 Å and 2 S at 3.21 Å. At a charge of 0, with one unpaired electron and 43% of the atoms' spin on one Y, it has 6 O at 2.34 Å, 4 Y at 2.84 Å and 2 S at 3.23 Å. At a charge of −1, it has 6 O at 2.33 Å and 1 Y at 2.84 Å.", "At a charge of +2 the defect can capture a hole from the valence-band top, which frees 2.42 eV. The atoms then move, by 1.4 amu^½ Å in mass-weighted distance, and give 0.54 eV to phonons, so the emission peaks at 1.88 eV. Of that relaxation, 0.26 eV is the correction for the cell's size, mostly for the ions' polarisation beyond it. The motion and its forces are only those within the cell. By the forces that set off that motion, the phonons' mean energy is 58 meV. That makes the band 0.42 eV wide at half its height in the cold, and 0.46 eV at 300 K. The classical barrier to capture and the Huang–Rhys factor are too sensitive to the small forces that were left on the initial structure to be given. Any error in HSE06's gap passes into these energies. Stiff modes rule the phonons' mean energy, so a Huang–Rhys factor made from it would be a lower bound. In our tests in GaN, this method's emission peaks were 0.15 to 0.9 eV too low.", "That near the conduction-band bottom, and at so high a charge, (−1/−2) may not lie in the gap at all, given the error of the correction for the cell's size.", "These numbers aren't settled, and are only for information. With the Fermi level at the valence-band top, the formation energy came out at 18.15 eV at a charge of −3.", "O₂ is taken as no richer than at 1000 K and 1 bar, and all else is at 0 K. With the Fermi level less than 1.03 eV above the valence-band top its energy is below zero, so it would form until it had pushed the Fermi level back.", "The size correction reaches 1.8 eV, so the energy at a charge of +3 is less sure. The level (0/−1) lies inside r²SCAN's own conduction band, and would leave the gap if it moved with that edge to HSE06's. The level (−1/−2) lies inside r²SCAN's own conduction band, and would leave the gap if it moved with that edge to HSE06's. The charge −1 is stable by only 0.08 eV, which is within this method's error, so it may not be stable at all. Its structure at a charge of −2 isn't described here, and may differ by bonds that are broken or made. Each charge's spin was chosen at a k-point that splits degenerate levels, and in PBEsol unless another came close there, so a higher one may be the true one. Only its likeliest places were calculated, so a lower one may have been missed. Only the nearest neighbours are listed, so longer bonds may be left out. Where Y has a partly filled d shell, its levels are less sure, since r²SCAN misplaces such a shell. HSE06 often makes so wide a gap too narrow, by a few tenths of an eV or, in the widest, by over 2 eV, so levels may lie further from one edge or both than is given, and one just inside the true gap may be missed. The edges' error also passes into the formation energies of charged states, and of those with a shallow or localised carrier."]}, "run_times": {"this_property": ["Our DFT code, r²SCAN single point, 9 runs: from 5 s (5 atoms, 144 k-points) to 70 s (61 atoms, 1 k-point, spin-polarised, charged cell) on 4 vCPUs (Intel Xeon), summing to 5.3 min.", "Our DFT code, HSE06 single point with band energies (5 atoms, 75 k-points, bands at 3 k-points): 10 s on 16 vCPUs (AMD EPYC).", "Our DFT code, r²SCAN single point with band energies (5 atoms, 288 k-points, bands at 4 k-points): 6 s on 4 vCPUs (AMD EPYC).", "Our DFT code, r²SCAN DFPT Γ-point phonons, permittivity and Born charges with their ground state (5 atoms, 144 k-points, further k-points of its own for the field's response): 19 s on 4 vCPUs (AMD EPYC).", "pydefect, finite-size charge corrections, 26 runs: 2 to 3 s each on 4 vCPUs, summing to 56 s.", "Its runs, timed or not, include those on the perfect crystal, and any on an element, but not those behind its hull of competing phases."]}}